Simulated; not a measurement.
{"formula": "CdS", "space_group": "P6_3mc", "property": "a dopant's or impurity's charge states, levels and formation energy", "of": {"defect": "Sb on Cd's site"}, "series": ["Guests on Cd's site in CdS (P6_3mc)", "Sb on Cd's site in different crystals"], "results": {"r²SCAN+rVV10": {"method": {"name": "r²SCAN+rVV10 supercell at one k-point, searched from several starting structures in PBEsol, corrected for its size, and set against HSE06's band edges, with the energies of the states that are stable or nearly so from a larger supercell of 96 atoms", "program": "VASP 6.6.1 for the supercells and the alignment of the band edges, and our DFT code for the host's permittivities, gap in HSE06 and competing phases, with our own scripts for the search, the relaxations and the size correction", "known_error": "As it's run here, against 16 measured levels of s and p elements on a site (12 in Si or Ge), this method was 0.09 eV off on average, or 7% of the gap (34% at worst), where guessing mid-gap is 31% off. That passed our mark. It gave no value for 2 more. The tests of the method as it's run here weren't blind: the calculation, and our rules for which values count, were refined after results on those cases had been seen, though nothing was fitted to them. Formation energies were checked only for 8 interstitial 3d metals in Si, and were 0.43 eV (16%) from measured ones on average, and mostly too low.", "formation_energies": "They are VASP's, all raised by 0.03 eV, which is our DFT code's difference from it on single points at a charge of +1, each with its own elements. That is because VASP's PAW files here are lighter."}, "values": {"host_band_gap_in_HSE06_eV": 2.23, "stable_charges": [3, 2, 1, 0], "further_charges_may_be_stable": true, "transition_levels": [{"charges": "+3/+2", "above_valence_band_eV": 0.09, "below_conduction_band_eV": 2.14}, {"charges": "+2/+1", "above_valence_band_eV": 0.4, "below_conduction_band_eV": 1.83}, {"charges": "+1/0", "rests_on": "the carrier's orbital in the distorted cell without it, which avoids self-interaction", "above_valence_band_eV": 1.87, "below_conduction_band_eV": 0.35, "kind": "electron localised at the defect"}], "formation_energy_with_fermi_level_at_valence_band_top_eV": {"+3": -0.72, "+2": -0.63, "+1": -0.23, "0": 1.64}, "formation_energy_with_fermi_level_in_mid_gap_eV": 0.88, "growth_for_these_energies": {"favours_the_defect": "most", "chemical_potentials_from_elements_at_0_K_eV": {"Sb": 0.0, "Cd": -1.04}, "in_equilibrium_with": ["elemental Sb", "solid Sb₂S₃ from the Materials Project"]}, "unpaired_electrons": {"+3": 0, "+2": 1, "+1": 0, "0": 1}}, "bader_charges": {"method": "Bader's partition of r²SCAN+rVV10's density in our DFT code, on VASP's structures and spins, in units of e. They are usually much smaller than formal charges.", "by_the_cell's_charge": {"+3": {"guest": 1.7, "atom_that_it_replaces": 0.94, "nearest_neighbours": [{"element": "S", "count": 4, "mean_charge": -0.79, "in_the_perfect_crystal": -0.94}]}, "+2": {"guest": 1.4, "atom_that_it_replaces": 0.94, "nearest_neighbours": [{"element": "S", "count": 4, "mean_charge": -0.82, "in_the_perfect_crystal": -0.94}]}, "+1": {"guest": 1.27, "atom_that_it_replaces": 0.94, "nearest_neighbours": [{"element": "S", "count": 4, "mean_charge": -0.9, "in_the_perfect_crystal": -0.94}]}}}, "second_code": {"method": "Our DFT code repeated the stable states in r²SCAN+rVV10 as single points on VASP's structures and spins, with its own PAW files and its own energies of the elements. It then searched each for a lower electronic state, with the spin free and the atoms held. The structures, the band edges, any change in a larger supercell and any hydrogen-like estimate are taken from the first calculation, so those aren't checked. For a localised carrier only the closed shell at its structure was repeated, since its energy is taken from that.", "levels_above_valence_band": {"(+3/+2)": {"VASP_eV": 0.09, "dft_eV": 0.13, "difference_as_percent_of_the_gap": 2.1}, "(+2/+1)": {"VASP_eV": 0.4, "dft_eV": 0.4, "difference_as_percent_of_the_gap": 0.0}, "(+1/0)": {"VASP_eV": 1.87, "dft_eV": 1.88, "difference_as_percent_of_the_gap": 0.3}}, "formation_energy_from_the_elements_in_mid_gap": {"VASP_eV": 1.89, "dft_eV": 1.92, "difference_as_percent": 1.6}, "search_by_charge": {"+3": "It found no state more than 0.05 eV lower.", "+2": "It found no state more than 0.05 eV lower.", "+1": "It found no state more than 0.05 eV lower."}}, "g0w0": {"method": "Our DFT code ran G₀W₀ from r²SCAN, without spin–orbit coupling, on the host's own cell, with a k-mesh of 4×4×3, and on the defect's closed shells, with the supercell's 48 sites and one k-point. A closed shell's quasiparticle gives the level with the atoms held, and our own code corrects that for the cell's size, taking its charge as a point. VASP's energy of the relaxation that follows is added where an electron leaves, and subtracted where one arrives. A level that takes several electrons at once is the mean of its steps. These levels weren't converged in the cell's size or checked against measurements, and a d or f level can depend strongly on the functional from which G₀W₀ starts.", "host's_gap_eV": 2.5, "levels": {"(+3/+2)": {"r²SCAN+rVV10's_level_as_percent_of_HSE06's_gap": 4, "G₀W₀'s_level_above_its_valence_band_eV": 0.3, "as_percent_of_its_gap": 12, "steps": [{"from_charge": 3, "to_charge": 2, "G₀W₀'s_level_with_the_atoms_held_eV": 1.01, "r²SCAN+rVV10's_relaxation_energy_eV": 0.69, "change_in_a_larger_supercell_eV": -0.02}]}, "(+2/+1)": {"r²SCAN+rVV10's_level_as_percent_of_HSE06's_gap": 18, "G₀W₀'s_level_above_its_valence_band_eV": 0.54, "as_percent_of_its_gap": 22, "steps": [{"from_charge": 1, "to_charge": 2, "G₀W₀'s_level_with_the_atoms_held_eV": 0.16, "r²SCAN+rVV10's_relaxation_energy_eV": 0.42, "change_in_a_larger_supercell_eV": -0.04}]}}}}, "HSE06": {"method": {"name": "HSE06 supercell at one k-point, with the atoms relaxed from where r²SCAN+rVV10 left them after a search in PBEsol, and corrected for its size, with r²SCAN+rVV10's changes of energy in a larger supercell of 96 atoms", "program": "Our DFT code, after the semilocal runs in VASP 6.6.1, with our own scripts for the search, the relaxations and the size correction", "known_error": "As it's run here, against 18 measured levels of s and p elements on a site (13 in Si or Ge), this method was 0.08 eV off on average, or 9% of the gap (36% at worst), and mostly too high, where guessing mid-gap is 32% off. That passed our mark. The tests of the method as it's run here weren't blind: the calculation, and our rules for which values count, were refined after results on those cases had been seen, though nothing was fitted to them."}, "values": {"host_band_gap_eV": 2.23, "stable_charges": [3, 2, 1, 0], "further_charges_may_be_stable": true, "transition_levels": [{"charges": "+3/+2", "above_valence_band_eV": 0.28, "below_conduction_band_eV": 1.94}, {"charges": "+2/+1", "above_valence_band_eV": 0.45, "below_conduction_band_eV": 1.78}, {"charges": "+1/0", "above_valence_band_eV": null, "below_conduction_band_eV": null}], "capture_of_a_carrier": {"charge_before": 2, "captures": "electron", "zero_phonon_line_eV": 1.78, "relaxation_energy_eV": 0.5, "mean_phonon_energy_meV": 37, "huang_rhys_factor": 13.7, "classical_barrier_to_nonradiative_capture_eV": 0.81, "emission_peak_if_radiative_eV": 1.27, "emission_width_at_300_K_eV": 0.41}}}, "DD-RSH-CAM": {"method": {"name": "DD-RSH-CAM supercell at one k-point, with the atoms relaxed from where r²SCAN+rVV10 left them after a search in PBEsol, and corrected for its size, with r²SCAN+rVV10's changes of energy in a larger supercell of 96 atoms", "program": "Our DFT code, after the semilocal runs in VASP 6.6.1, with our own scripts for the search, the relaxations and the size correction", "known_error": "As it's run here, against 16 measured levels of s and p elements on a site (13 in Si or Ge), this method was 0.10 eV off on average, or 10% of the gap (42% at worst), and mostly too high, where guessing mid-gap is 31% off. That passed our mark. It gave no value for 2 more. The tests of the method as it's run here weren't blind: the calculation, and our rules for which values count, were refined after results on those cases had been seen, though nothing was fitted to them."}, "values": {"host_band_gap_eV": 2.81, "stable_charges": [3, 2, 1, 0], "further_charges_may_be_stable": true, "transition_levels": [{"charges": "+3/+2", "above_valence_band_eV": 0.71, "below_conduction_band_eV": 2.1}, {"charges": "+2/+1", "above_valence_band_eV": 0.88, "below_conduction_band_eV": 1.93}, {"charges": "+1/0", "above_valence_band_eV": 2.48, "below_conduction_band_eV": 0.33}], "capture_of_a_carrier": {"charge_before": 2, "captures": "electron", "zero_phonon_line_eV": 1.93, "relaxation_energy_eV": 0.53, "mean_phonon_energy_meV": 37, "huang_rhys_factor": 14.2, "classical_barrier_to_nonradiative_capture_eV": 0.94, "emission_peak_if_radiative_eV": 1.4, "emission_width_at_300_K_eV": 0.42}}}}, "formation_energy_from_the_elements_in_mid_gap": {"about": "The guest comes from its element at 0 K, and any atom that it replaces returns to its own, so no compound limits their chemical potentials. The Fermi level is in the middle of HSE06's gap, and each method has its own lowest charge there. The elements have r²SCAN's structures and magnetic orders in each method, but for weak moments and moves worth under 0.05 eV, and any change that r²SCAN found in a larger supercell is added in each. Unless it's noted otherwise, the r²SCAN and rev-vdW-DF2 values are VASP's, shifted by our DFT code's difference from it on single points in r²SCAN. The HSE06 value comes from the same code and supercells as its levels, with no dispersion forces. The rev-vdW-DF2 value comes from single points in VASP on r²SCAN's structures and spins, at each charge within 0.5 eV of the lowest in r²SCAN. HSE06's and rev-vdW-DF2's formation energies haven't been checked against measurements.", "r²SCAN+rVV10": {"program": "VASP, shifted towards our DFT code", "charge": 1, "energy_eV": 1.92}, "HSE06": {"no_value": "It isn't settled in this method."}, "rev-vdW-DF2": {"program": "VASP, shifted towards our DFT code", "charge": 1, "energy_eV": 1.55}, "agreement": {"on_the_sign": "they agree", "spread_eV": 0.37, "spread_as_percent_of_the_mean_size": 21}}, "explaining_quantities": {"about": "These are for the first supercell, and the charges that came out stable, except those whose energy is only an estimate. Each functional relaxes from the last one's structure, and stops once it's predicted to gain under 8 meV more (16 in r²SCAN, after its first step), so distances may be a few hundredths of an Å off its own minimum, or still the last one's. One k-point can split bonds that should be equal, by as much as 6% for a soft centre in a narrow gap, and so a splitting of that size doesn't show a real distortion. A guest's move off its site may be false too. Orbitals are Kohn–Sham ones at the supercell's one k-point, which misses the band edges, and count from that functional's own valence-band top with no correction for the cell's charge, so they aren't transition levels. The nearest atoms needn't all be bonded.", "host_band_edges_on_r²SCAN+rVV10's_structure_with_the_mean_potentials_aligned": {"r²SCAN+rVV10": {"valence_band_top_eV": 0.0, "conduction_band_bottom_eV": 1.6}, "HSE06": {"valence_band_top_eV": -0.38, "conduction_band_bottom_eV": 1.85}}, "host_static_permittivity_in_r²SCAN_principal_values": [8.5, 8.5, 9.1], "r²SCAN+rVV10": {"moments_and_shares": "within VASP's atomic spheres", "nearest_atoms_of_the_replaced_atom_Å": {"S": [2.53, 2.53, 2.53, 2.54]}, "by_charge": {"+3": {"nearest_atoms_Å": {"S": [2.37, 2.38, 2.38, 2.38]}, "guest_off_its_site_Å": 0.02, "largest_move_of_a_host_atom_Å": 0.18, "the_cell's_moment_μB": 0, "highest_filled_orbital": {"eV": -0.34, "percent_on_the_guest": 0}, "lowest_empty_orbital": {"eV": 0.96, "percent_on_the_guest": 26}}, "+2": {"no_atom_moved_in_this_functional": true, "nearest_atoms_Å": {"S": [2.53, 2.54, 2.54, 2.54]}, "guest_off_its_site_Å": 0.04, "largest_move_of_a_host_atom_Å": 0.12, "the_cell's_moment_μB": 1, "moment_on_the_guest_μB": 0.11, "highest_filled_orbital": {"eV": 0.14, "percent_on_the_guest": 21}, "lowest_empty_orbital": {"eV": 0.7, "percent_on_the_guest": 22}}, "+1": {"no_atom_moved_in_this_functional": true, "nearest_atoms_Å": {"S": [2.63, 2.64, 2.64, 2.67]}, "guest_off_its_site_Å": 0.07, "largest_move_of_a_host_atom_Å": 0.2, "the_cell's_moment_μB": 0, "highest_filled_orbital": {"eV": 0.34, "percent_on_the_guest": 18}, "lowest_empty_orbital": {"eV": 2.45, "percent_on_the_guest": 17}}, "0": {"nearest_atoms_Å": {"S": [2.64, 2.64, 2.67, 3.12]}, "guest_off_its_site_Å": 0.74, "largest_move_of_a_host_atom_Å": 0.37, "percent_of_the_trapped_carrier_on_the_guest": 50}}}, "HSE06": {"moments_and_shares": "Hirshfeld's and Voronoi's, in our DFT code", "nearest_atoms_of_the_replaced_atom_Å": {"S": [2.53, 2.53, 2.53, 2.54]}, "by_charge": {"+3": {"nearest_atoms_Å": {"S": [2.36, 2.37, 2.37, 2.38]}, "guest_off_its_site_Å": 0.02, "largest_move_of_a_host_atom_Å": 0.18, "the_cell's_moment_μB": 0, "highest_filled_orbital": {"eV": -0.36, "percent_on_the_guest": 0}, "lowest_empty_orbital": {"eV": 1.76, "percent_on_the_guest": 20}}, "+2": {"nearest_atoms_Å": {"S": [2.51, 2.51, 2.51, 2.52]}, "guest_off_its_site_Å": 0.04, "largest_move_of_a_host_atom_Å": 0.12, "the_cell's_moment_μB": 1, "moment_on_the_guest_μB": 0.13, "highest_filled_orbital": {"eV": 0.48, "percent_on_the_guest": 18}, "lowest_empty_orbital": {"eV": 1.45, "percent_on_the_guest": 18}}, "+1": {"nearest_atoms_Å": {"S": [2.6, 2.61, 2.61, 2.64]}, "guest_off_its_site_Å": 0.07, "largest_move_of_a_host_atom_Å": 0.17, "the_cell's_moment_μB": 0, "highest_filled_orbital": {"eV": 0.6, "percent_on_the_guest": 15}, "lowest_empty_orbital": {"eV": 3.11, "percent_on_the_guest": 12}}}}, "DD-RSH-CAM": {"moments_and_shares": "Hirshfeld's and Voronoi's, in our DFT code", "nearest_atoms_of_the_replaced_atom_Å": {"S": [2.53, 2.53, 2.53, 2.54]}, "by_charge": {"+3": {"nearest_atoms_Å": {"S": [2.34, 2.35, 2.35, 2.36]}, "guest_off_its_site_Å": 0.03, "largest_move_of_a_host_atom_Å": 0.21, "the_cell's_moment_μB": 0, "highest_filled_orbital": {"eV": -0.37, "percent_on_the_guest": 0}, "lowest_empty_orbital": {"eV": 2.52, "percent_on_the_guest": 20}}, "+2": {"nearest_atoms_Å": {"S": [2.5, 2.5, 2.5, 2.51]}, "guest_off_its_site_Å": 0.04, "largest_move_of_a_host_atom_Å": 0.12, "the_cell's_moment_μB": 1, "moment_on_the_guest_μB": 0.13, "highest_filled_orbital": {"eV": 0.63, "percent_on_the_guest": 18}, "lowest_empty_orbital": {"eV": 2.15, "percent_on_the_guest": 18}}, "+1": {"nearest_atoms_Å": {"S": [2.6, 2.61, 2.61, 2.65]}, "guest_off_its_site_Å": 0.07, "largest_move_of_a_host_atom_Å": 0.19, "the_cell's_moment_μB": 0, "highest_filled_orbital": {"eV": 0.71, "percent_on_the_guest": 16}, "lowest_empty_orbital": {"eV": 3.72, "percent_on_the_guest": 14}}, "0": {"nearest_atoms_Å": {"S": [2.6, 2.62, 2.64, 3.1]}, "guest_off_its_site_Å": 0.72, "largest_move_of_a_host_atom_Å": 0.33, "the_cell's_moment_μB": 1, "moment_on_the_guest_μB": 0.6, "highest_filled_orbital": {"eV": 1.63, "percent_on_the_guest": 49}, "lowest_empty_orbital": {"eV": 3.58, "percent_on_the_guest": 43}}}}}, "structure": {"host": {"relaxed_in": "r²SCAN+rVV10", "relaxed_by": "our DFT code", "cell": {"a": 4.144, "c": 6.736}, "sites": [["Cd", "2b", "1/3", "2/3", 0], ["S", "2b", "1/3", "2/3", 0.3768]], "starting_structure": "a measured one from the Crystallography Open Database"}, "defect_in_r²SCAN+rVV10": {"supercell_vectors_Å": [[8.287, 0.0, -6.736], [-4.144, 7.177, -6.736], [4.144, 7.177, 6.736]], "the_16_nearest_atoms_from_the_guest_by_charge_Å": {"+3": [["S", -1.94, -1.11, -0.77], ["S", 1.94, -1.13, -0.77], ["S", 0.01, 2.25, -0.77], ["S", 0.03, 0.02, 2.38], ["Cd", -2.14, -1.25, 3.37], ["Cd", -2.05, -1.16, -3.5], ["Cd", 0.0, 2.53, 3.38], ["S", 0.02, 0.01, -4.22], ["Cd", 2.22, -1.23, 3.38], ["Cd", 0.04, 2.4, -3.49], ["Cd", -4.24, 0.08, 0.08], ["Cd", 2.08, -1.19, -3.5], ["Cd", 2.05, -3.72, 0.08], ["Cd", 2.19, 3.64, 0.08], ["Cd", 4.25, 0.07, 0.03], ["Cd", -2.06, -3.72, 0.04]], "+2": [["S", 2.09, -1.19, -0.8], ["S", 0.04, 0.02, 2.53], ["S", 0.02, 2.41, -0.81], ["S", -2.09, -1.21, -0.81], ["S", 0.03, 0.02, -4.17], ["Cd", -2.06, -1.18, -3.44], ["Cd", -2.11, -1.23, 3.4], ["Cd", 2.1, -1.18, -3.43], ["Cd", 0.05, 2.42, -3.44], ["Cd", -2.13, 3.64, 0.05], ["Cd", 2.19, -1.21, 3.4], ["Cd", 0.02, 2.5, 3.4], ["Cd", -4.22, 0.05, 0.06], ["Cd", 2.08, -3.67, 0.06], ["Cd", -2.07, -3.69, 0.05], ["Cd", 2.17, 3.64, 0.06]], "+1": [["S", 2.19, -1.2, -0.81], ["S", 0.06, 2.5, -0.83], ["S", 0.07, 0.03, 2.64], ["S", -2.18, -1.27, -0.85], ["S", 0.04, 0.03, -4.14], ["Cd", -2.05, -1.18, -3.4], ["Cd", -2.05, -1.2, 3.41], ["Cd", 2.14, -1.17, -3.39], ["Cd", -2.07, 3.64, 0.05], ["Cd", 0.07, 2.44, -3.4], ["Cd", -4.2, 0.03, 0.04], ["Cd", 2.12, -3.63, 0.05], ["Cd", -2.07, -3.66, 0.05], ["Cd", 0.06, 2.48, 3.42], ["Cd", 2.19, -1.19, 3.42], ["Cd", 2.18, 3.64, 0.04]], "0": [["S", 0.71, -0.33, 2.52], ["S", 0.68, 2.3, -1.12], ["S", -1.7, -1.7, -1.15], ["S", 2.61, -1.44, -0.94], ["Cd", -1.46, 3.31, -0.18], ["Cd", -3.61, -0.33, -0.18], ["Cd", -1.44, -1.5, 3.22], ["Cd", 0.66, 2.11, 3.23], ["S", -3.49, 2.06, -1.02], ["Cd", -1.43, -1.53, -3.66], ["S", -3.5, -0.32, 2.35], ["Cd", 0.69, 2.09, -3.65], ["Cd", -1.43, -4.01, -0.16], ["S", -1.4, 3.29, 2.35], ["Cd", 2.81, 3.29, -0.2], ["S", 0.67, -0.33, -4.36]]}}}, "notes": {"on all the methods": ["Charges from +3 to +1 were calculated, and 0 only with a trapped electron, in a supercell of 48 atoms whose images lie 10.7 Å apart. There, at one mean-value k-point, away from Γ, VASP relaxed 23 defect structures with PBEsol, and then, with r²SCAN+rVV10, the best at each charge that the defect held. A relaxation stops, often at its first step in the second functional, once it is predicted to gain under 4 meV more in the first or 8 meV in the second (16 after its first step), and that gain is counted. One that runs out of steps may have up to 50 meV left. The size correction (after Kumagai and Oba) uses a static permittivity of 8.5 to 9.1 by axis. Of the structures in PBEsol, 12 began from random distortions, at charges of +3, +2 and +1. Where PBEsol left other forms near the best there, the lowest few were relaxed in r²SCAN+rVV10 too. That stage found no clearly lower state that is counted.", "Only the nearest neighbours are listed, so longer bonds may be left out.", "Every value leaves out spin–orbit coupling, which in r²SCAN+rVV10 hardly changes the host's gap.", "The host was relaxed with its symmetry kept. On a coarser k-mesh that both codes took, VASP's gap with the supercell's PAW files differs from our DFT code's in HSE06 by −0.007 eV (−0.3%), and in DD-RSH-CAM by +0.011 eV (+0.4%).", "DD-RSH-CAM's share of exact exchange comes from the electronic permittivity in r²SCAN, and wasn't made self-consistent. Fitted to the screening in the random-phase approximation on r²SCAN's bands, its inverse range is 1.25 Å⁻¹.", "The search can still miss a lower structure. In 91 settled defects of a random sample, twelve further random starting structures at each charge that they held lowered the least energy at some Fermi level by over 0.1 eV in 11, in r²SCAN's first supercell. The median of those falls was 0.4 eV (17% of the gap), and the largest 1.9 eV. Counting unstable charges too, 27 of 424 states fell by over 0.1 eV. This record's values include no such further random structures.", "To scale any error here, 0.1 eV is 4.5% of this crystal's gap in HSE06. The tests and other runs of ours that the methods' notes cite mostly used earlier builds of the programs."], "on r²SCAN+rVV10": ["Aligned by the mean electrostatic potential, HSE06's valence-band top lies 0.38 eV below r²SCAN+rVV10's, and its conduction-band bottom 0.26 eV above r²SCAN+rVV10's, whose gap is 1.60 eV with the supercell's settings. Unless it is said below, a deep level stays put while those edges move, so its depth changes by that edge's shift.", "With r²SCAN+rVV10, VASP also relaxed the states that are stable or nearly so in a larger supercell, of 96 atoms whose images lie 13.5 Å apart, and corrected them likewise. That changed their energies by +0.04 eV at +3, +0.02 eV at +2, −0.02 eV at +1 and −0.02 eV at 0 with the electron trapped. The results include those changes, while the structures and the relaxation that follows a capture are the first cell's. Any other charge takes the change of the nearest one that was repeated without a trapped carrier. Counting from the valence-band top, the first cell alone gave (+3/+2) at 0.10 eV; (+2/+1) at 0.44 eV; (+1/0) at 1.88 eV.", "At the level (+1/0) the electron is localised on a single Sb (one with 4 S neighbours). Its energy is taken from the orbital that it fills, in the distorted cell with that orbital empty, since r²SCAN would spread it out, and moves with the conduction-band bottom from r²SCAN to HSE06. It isn't known whether the defect can turn negative, since no starting structure put a second electron into the first one's distortion.", "At a charge of +3, it has 4 S at 2.38 Å, where Cd had 4 S at 2.53 Å. At a charge of +2, with one unpaired electron and 90% of the atoms' spin on four S and one Sb, it has 4 S at 2.54 Å, where Cd had 4 S at 2.53 Å. At a charge of +1, it has 4 S at 2.63 to 2.67 Å, where Cd had 4 S at 2.53 Å. At a charge of 0 the defect has the localised electron. 50% of its orbital is on one Sb, with 19% on one S nearby. The Sb's 4 bonds to S, of 2.63 to 2.67 Å, lengthen by between 0.00 and 0.50 Å. The Sb moves 0.66 Å relative to those neighbours.", "Of that relaxation, 0.11 eV is the correction for the cell's size, mostly for the ions' polarisation beyond it. The motion and its forces are only those within the cell. By the forces that set off that motion, the phonons' mean energy is 36 meV, and so the Huang–Rhys factor is 11. That makes the band 0.28 eV wide at half its height in the cold, and 0.36 eV at 300 K. The two states' parabolas cross 1.3 eV up, which is the classical barrier to capture without light. Any error in HSE06's gap passes into these energies. Stiff modes rule the phonons' mean energy, so the Huang–Rhys factor is a lower bound. In our tests of an earlier version of this method in GaN, emission peaks were 0.15 to 0.9 eV too low, or 4 to 26% of its gap.", "No run was made at a negative charge, since the search stops where PBEsol shows no level of the defect's own for more electrons, so such a state isn't ruled out. That near the valence-band top, and at so high a charge, (+3/+2) may not lie in the gap at all, given the error of the correction for the cell's size.", "With the Fermi level less than 0.32 eV above the valence-band top its energy is below zero, so it would form until it had pushed the Fermi level back.", "The size correction reaches 2.2 eV in the first supercell, so the energy at a charge of +3 is less sure. The level (+3/+2) lies inside r²SCAN's own valence band, and would leave the gap if it moved with that edge to HSE06's.", "The chemical potentials rest on energies at 0 K in r²SCAN+rVV10, by our DFT code, of the elements, the host and any competing phases, each relaxed within its symmetry and searched for lower magnetic states in small cells. Those phases were picked from lists of known and predicted crystals by earlier calculations and learned potentials' estimates, so one may have been missed. Unmeasured cells that seem to be only the host with a little of the guest weren't counted."], "on HSE06": ["Our DFT code then relaxed the perfect cell and four of the defect's structures in HSE06, on the same lattice but without dispersion forces. The perfect cell's atoms hardly moved. The valence-band top and the gap of 2.23 eV are HSE06's by our DFT code for the crystal's own cell, whose atoms were relaxed likewise, but on a k-mesh and with its symmetry kept. That hardly changed the gap.", "At each structure's end our DFT code searched for a lower electronic state, with the net spin free. The atoms were held in that search, so it can miss a state that is lower only once they have moved. For the states that count it found none more than 0.03 eV lower.", "With r²SCAN+rVV10, VASP also relaxed the states that are stable or nearly so in a larger supercell, of 96 atoms whose images lie 13.5 Å apart, and corrected them likewise. That changed their energies by +0.04 eV at +3, +0.02 eV at +2, −0.02 eV at +1 and −0.02 eV at 0. HSE06 wasn't run in that cell, and its energies at those charges are given the same changes. Any other charge takes the change of the nearest one that was repeated without a trapped carrier. Where its own electron is spread and not trapped, that state takes the change of the one without it.", "As the Fermi level rises through the gap, the defect's charge goes from +3 to +2, then +1, then 0. (+3/+2) lies 0.28 eV above the valence-band top and 1.94 eV below the conduction-band bottom. (+2/+1) lies 0.45 eV above the valence-band top and 1.78 eV below the conduction-band bottom. (+1/0) isn't settled: at a charge of 0, the study in r²SCAN, with self-interaction taken out, traps its electron, and the hybrid binds it less than that study does, and by under 0.6 eV if at all, starting from a structure from that study. It isn't known whether the defect can turn negative.", "Counting from the valence-band top, the study from r²SCAN+rVV10's energies, in the same gap, has (+3/+2) at 0.09 eV; (+2/+1) at 0.40 eV; (+1/0) at 1.87 eV. That study's energy at a charge of 0 isn't plain r²SCAN's, whose self-interaction tends to spread a carrier. The trapped electron's energy is taken from its orbital, as calculated in the same structure without that carrier.", "At a charge of +3, it has 4 S at 2.37 Å, where Cd had 4 S at 2.53 Å. At a charge of +2, with one unpaired electron and 84% of the atoms' spin on four S and one Sb, it has 4 S at 2.51 Å, where Cd had 4 S at 2.53 Å. At a charge of +1, it has 4 S at 2.60 to 2.64 Å, where Cd had 4 S at 2.53 Å.", "The defect's own relaxation in HSE06 gained 0.01 eV at +3, 0.02 eV at +2 and 0.01 eV at +1. With self-interaction taken out, the study in r²SCAN traps an electron 0.35 eV from the conduction-band bottom, at a charge of 0. Methods can differ by half an eV or more on such a carrier, even on one structure.", "At a charge of +2 the defect can capture an electron from the conduction-band bottom, which frees 1.78 eV. The atoms then move, by 2.2 amu^½ Å in mass-weighted distance, and give 0.50 eV to phonons, so the emission peaks at 1.27 eV. Of that relaxation, 0.11 eV is the correction for the cell's size, mostly for the ions' polarisation beyond it. The motion and its forces are only those within the cell. By the forces that set off that motion, the phonons' mean energy is 37 meV, and so the Huang–Rhys factor is 14. That makes the band 0.32 eV wide at half its height in the cold, and 0.41 eV at 300 K. The two states' parabolas cross 0.81 eV up, which is the classical barrier to capture without light. Any error in HSE06's gap passes into these energies. Stiff modes rule the phonons' mean energy, so the Huang–Rhys factor is a lower bound. This hybrid's light, as it's calculated here, wasn't checked against measurement.", "That near the valence-band top, and at so high a charge, (+3/+2) may not lie in the gap at all, given the error of the correction for the cell's size.", "These further numbers aren't settled. A state at a charge of 0 isn't counted, since a carrier is bound less than in r²SCAN with its self-interaction taken out. If it is counted, then by HSE06's own states, at +3, +2, +1 and 0, (+1/0) lies 0.13 eV below the conduction-band bottom.", "No starting structure put a second electron into the first one's distortion, so a state with two may lie lower than any here, which would deepen its level or add one.", "The charge +2 is stable by only 0.08 eV, which is within this method's error, so it may not be stable at all."], "on DD-RSH-CAM": ["Our DFT code then relaxed the perfect cell and four of the defect's structures in DD-RSH-CAM, on the same lattice but without dispersion forces. The perfect cell's atoms hardly moved. The valence-band top and the gap of 2.81 eV are DD-RSH-CAM's by our DFT code for the crystal's own cell, whose atoms were relaxed likewise, but on a k-mesh and with its symmetry kept. That hardly changed the gap. DD-RSH-CAM's share of exact exchange falls from 100% at short range to 18% at long range, which is the inverse of the crystal's electronic permittivity, and is half way between at 0.4 Å.", "At each structure's end our DFT code searched for a lower electronic state, with the net spin free. The atoms were held in that search, so it can miss a state that is lower only once they have moved. For the states that count it found none more than 0.03 eV lower.", "With r²SCAN+rVV10, VASP also relaxed the states that are stable or nearly so in a larger supercell, of 96 atoms whose images lie 13.5 Å apart, and corrected them likewise. That changed their energies by +0.04 eV at +3, +0.02 eV at +2, −0.02 eV at +1 and −0.02 eV at 0. DD-RSH-CAM wasn't run in that cell, and its energies at those charges are given the same changes. Any other charge takes the change of the nearest one that was repeated without a trapped carrier. Where its own electron is spread and not trapped, that state takes the change of the one without it.", "As the Fermi level rises through the gap, the defect's charge goes from +3 to +2, then +1, then 0. (+3/+2) lies 0.71 eV above the valence-band top and 2.10 eV below the conduction-band bottom. (+2/+1) lies 0.88 eV above the valence-band top and 1.93 eV below the conduction-band bottom. (+1/0) lies 2.48 eV above the valence-band top and 0.33 eV below the conduction-band bottom. No negative state was found to be stable in the gap (but no starting structure put a second electron into the first one's distortion).", "Counting from the valence-band top, the study from r²SCAN+rVV10's energies, in HSE06's gap of 2.2 eV, has (+3/+2) at 0.09 eV; (+2/+1) at 0.40 eV; (+1/0) at 1.87 eV. That study's energy at a charge of 0 isn't plain r²SCAN's, whose self-interaction tends to spread a carrier. The trapped electron's energy is taken from its orbital, as calculated in the same structure without that carrier.", "At a charge of +3, it has 4 S at 2.35 Å, where Cd had 4 S at 2.53 Å. At a charge of +2, with one unpaired electron and 85% of the atoms' spin on four S and one Sb, it has 4 S at 2.50 Å, where Cd had 4 S at 2.53 Å. At a charge of +1, it has 4 S at 2.60 to 2.65 Å, where Cd had 4 S at 2.53 Å. At a charge of 0, with one unpaired electron and 60% of the atoms' spin on one Sb, it has 4 S at 2.60 to 3.10 Å, where Cd had 4 S at 2.53 Å, and lies 0.7 Å off the site.", "The defect's own relaxation in DD-RSH-CAM gained 0.02 eV at +3, 0.03 eV at +2, 0.01 eV at +1 and 0.01 eV at 0. With self-interaction taken out, the study in r²SCAN traps an electron 0.35 eV from the conduction-band bottom, at a charge of 0. Methods can differ by half an eV or more on such a carrier, even on one structure.", "At a charge of +2 the defect can capture an electron from the conduction-band bottom, which frees 1.93 eV. The atoms then move, by 2.2 amu^½ Å in mass-weighted distance, and give 0.53 eV to phonons, so the emission peaks at 1.40 eV. Of that relaxation, 0.11 eV is the correction for the cell's size, mostly for the ions' polarisation beyond it. The motion and its forces are only those within the cell. By the forces that set off that motion, the phonons' mean energy is 37 meV, and so the Huang–Rhys factor is 14. That makes the band 0.33 eV wide at half its height in the cold, and 0.42 eV at 300 K. The two states' parabolas cross 0.94 eV up, which is the classical barrier to capture without light. Any error in DD-RSH-CAM's gap passes into these energies. Stiff modes rule the phonons' mean energy, so the Huang–Rhys factor is a lower bound. This hybrid's light, as it's calculated here, wasn't checked against measurement.", "No run was made at a negative charge, since the search stops where PBEsol shows no level of the defect's own for more electrons, so such a state isn't ruled out.", "The charge +2 is stable by only 0.09 eV, which is within this method's error, so it may not be stable at all."]}, "run_times": ["HSE06 single point, with a search for lower states, in our DFT code, 2 runs (48 atoms): 164 to 199 s each on 8 vCPUs (AMD EPYC, Intel Xeon).", "HSE06 relaxation, with a search for lower states, in our DFT code, 5 runs (48 atoms): 53 to 860 s each on 8 vCPUs (AMD EPYC, Intel Xeon).", "HSE06 band edges of the host in our DFT code (4 atoms): 5 s on 16 vCPUs (AMD EPYC).", "HSE06 relaxation of the host's own cell in our DFT code (4 atoms): 7 s on 8 vCPUs (AMD EPYC).", "DD-RSH-CAM single point, with a search for lower states, in our DFT code, 2 runs (48 atoms): 169 to 207 s each on 8 vCPUs (AMD EPYC, Intel Xeon).", "DD-RSH-CAM relaxation, with a search for lower states, in our DFT code, 5 runs (48 atoms): 79 to 1,651 s each on 8 vCPUs (AMD EPYC, Intel Xeon).", "DD-RSH-CAM band edges of the host in our DFT code (4 atoms): 6 s on 16 vCPUs (AMD EPYC).", "DD-RSH-CAM relaxation of the host's own cell in our DFT code (4 atoms): 24 s on 8 vCPUs (Intel Xeon).", "HSE06 single point of a reference in our DFT code, 2 runs (2 atoms): 17 to 18 s each on 8 vCPUs (AMD EPYC).", "r²SCAN+rVV10 single point, with a search for lower states, in our DFT code, 5 runs (48 atoms): 30 to 197 s each on 8 vCPUs (AMD EPYC, Intel Xeon).", "r²SCAN+rVV10 single point of a reference in our DFT code, 2 runs (2 atoms): 4 to 18 s each on 8 vCPUs (AMD EPYC, Intel Xeon).", "G₀W₀ of the host in our DFT code (4 atoms): 8 s on 16 vCPUs (AMD EPYC).", "G₀W₀ of a doped supercell in our DFT code, 2 runs (48 atoms): 147 to 150 s each on 16 vCPUs (AMD EPYC)."]}